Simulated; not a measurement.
{"formula": "RbErO2", "space_group": "R-3m", "property": "elastic stiffness", "method": {"name": "r²SCAN, from the stresses under strains of about 1% with the atoms relaxed, at 0 K", "program": "our DFT code", "known_error": "In our tests of r²SCAN on semiconductors and insulators without moments, the bulk modulus was typically 6% from the measured one (167 crystals), and the shear modulus 4%, mostly too high (57)."}, "notes": ["The constants are the independent ones, in Voigt's notation, with x along a and y in the plane of a and b.", "The first three moduli are a polycrystal's, as Hill's means of Reuss's and Voigt's bounds, and they give the sound speeds and the Debye temperature. The hydrostatic bulk modulus is a single crystal's, in the limit of zero pressure. The minimum conductivity is Cahill's estimate of what vibrations alone would carry in the same solid fully disordered, at high temperature, and isn't the crystal's.", "An elastically stable crystal can still have unstable vibrations.", "With 4f held in the core, any softening from those electrons' order or their response to a strain is left out. In our tests on 19 such crystals of trivalent lanthanides, eight of them elements, the bulk modulus was typically 4% from the measured one.", "The remaining notes are on the crystal's structure and ground state.", "Er is calculated as trivalent, with its 4f electrons held in the core, so their moment and levels are left out. Its PAW file is pslibrary's, regenerated with an added f projector that was set by agreement with VASP.", "The gap in r²SCAN is usually too narrow, but the 4f levels that are left out, above all Pr's and Tb's, can really lie inside a wide gap, and make the real one narrower still."], "structure": {"cell": {"a": 3.435, "c": 19.481}, "sites": [["Rb", "3a", 0, 0, 0], ["Er", "3b", 0, 0, 0.5], ["O", "6c", 0, 0, 0.2247]], "relaxed_in": "r²SCAN", "starting_structure": "a measured one from the Crystallography Open Database"}, "values": {"bulk_modulus_GPa": 93.1, "shear_modulus_GPa": 55.6, "young_modulus_GPa": 139, "poisson_ratio": 0.25, "elastically_stable": true, "elastic_constants_GPa": {"C11": 208, "C12": 56.5, "C13": 37.3, "C33": 168, "C44": 36.0, "C14": 7.2}, "density_g_per_cm3": 7.12, "hydrostatic_bulk_modulus_GPa": 92.3, "bulk_modulus_bounds_GPa": [92.3, 94.0], "shear_modulus_bounds_GPa": [51.5, 59.7], "universal_anisotropy_index": 0.82, "bulk_over_shear_modulus": 1.67, "young_moduli_along_x_y_z_GPa": [186, 186, 157], "linear_compressibilities_along_x_y_z_per_TPa": [3.14, 3.14, 4.56], "longitudinal_sound_speed_km_per_s": 4.85, "transverse_sound_speed_km_per_s": 2.79, "mean_sound_speed_km_per_s": 3.1, "debye_temperature_K": 362, "minimum_lattice_thermal_conductivity_W_per_m_K": 0.89}, "ground_state": {"method": "r²SCAN", "program": "our DFT code", "energy_above_hull_meV_per_atom": 0, "magnetic_order_without_4f_moments": "none"}, "run_times": {"this_property": ["Our DFT code, r²SCAN relaxation in a fixed cell for the elastic constants, 4 runs (4 atoms, 338 k-points, 3 steps): 13 to 17 s each on 4 vCPUs (AMD EPYC), summing to 59 s."]}}